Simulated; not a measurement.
{"formula": "Y3Ir9Sn3Si2", "space_group": "P-62m", "property": "optical response and colour of a metal", "method": {"name": "r²SCAN", "program": "dft", "known_error": "In our tests on 21 metals, its reflectance near 633 nm missed the measured one by 4 percentage points in the median, but by 19 to 28 in copper, TiN and AuAl₂, and in an earlier test by 38 in VN."}, "notes": ["The spectrum is that of independent particles, without local fields or spin–orbit coupling. The free electrons' damping isn't calculated, but taken as 0.1 eV. The transitions between bands are smeared by 0.1 eV, and their lifetimes, which would smooth peaks and dips, are left out.", "A reflectance is a flat surface's at normal incidence, and the colour is that of its mirror reflection in daylight. They and ε are means over polarisations. The film is free-standing and has that mean ε, and the sunlight is AM1.5G. The sphere is far smaller than the wavelength, and a value for a range is a mean over photon energy.", "The lowest plasmon is taken as the first energy at which ε₁ rises through zero with an ε₂ under 2, or under 5 if that zero is sharp. The strongest peak of energy loss can lie far higher. Over 8 eV ε₁ often grazes zero, so the plasmon can be many eV wide, and another zero could have counted. Its energy hasn't been tested against measurement."], "structure": {"cell": {"a": 9.706, "c": 3.565}, "sites": [["Y", "3f", 0.4007, 0, 0], ["Ir", "3g", 0.164, 0, 0.5], ["Ir", "6k", 0.1855, 0.7033, 0.5], ["Sn", "3f", 0.7611, 0, 0], ["Si", "2c", "1/3", "2/3", 0]], "relaxed_in": "r²SCAN", "starting_structure": "a guess, made by putting other elements into another crystal's structure, and relaxing or resizing it with learned potentials"}, "values": {"unscreened_plasma_energy_of_free_electrons_eV": 3.18, "least_unscreened_plasma_energy_over_polarisations_eV": 1.93, "polarisation_of_plasmon_and_onset": "along c", "lowest_plasmon_eV": 18.81, "interband_onset_eV": null, "reflectance_percent": {"450 nm": 48, "550 nm": 54, "633 nm": 57, "650 nm": 56}, "permittivity_at_633_nm": {"ε1": 2.4, "ε2": 17}, "interband_ε2": {"0.5 eV": 85, "0.75 eV": 50, "1 eV": 34, "1.25 eV": 24, "1.5 eV": 21, "2 eV": 16, "3 eV": 13, "5 eV": 10}, "colour_CIELAB": {"L*": 78, "a*": 1, "b*": 6, "C*": 6}, "sunlight_absorbed_by_an_opaque_piece_percent": 43, "daylight_through_a_10_nm_film_percent": 27, "width_of_hyperbolic_range_eV": 0.0, "absorption_of_a_small_sphere_in_water_um2_per_um3": {"400 to 700 nm": 16, "700 to 1350 nm": 4.6}, "mean_interband_ε2_from_800_to_2500_nm": 38}, "ground_state": {"method": "r²SCAN", "program": "dft", "energy_above_hull_meV_per_atom": 26, "magnetic_order": "none"}, "notes_on_the_results": {"notes": ["The free electrons' plasma energy is 3.18 eV (1.9 across c and 4.8 along c). The plasmon is given for light polarised along c, where the crystal conducts best. That polarisation's ε₁ first rises through zero at 3.03 eV, but with an ε₂ of 7.2 that is too damped to count as a plasmon. The lowest zero that is sharp, or has little loss, is the plasmon at 18.81 eV.", "Up to 8 eV, the mean ε₂ of the transitions between bands has a local peak of 11 at 5.5 eV. For light polarised along c, the ε₂ of the transitions between bands is already over 1 at 0.3 eV, the lowest energy that is looked at, so no onset is given. A clear window, in which it stays under 1 just above the plasmon, is looked for only where the plasmon lies under 5 eV.", "At 633 nm, by axis, ε is 11 + 19i across c and −15 + 12i along c. Depending on the polarisation, it reflects 48% across c and 74% along c, a contrast of 27 points by the unrounded values.", "The absorption of a small sphere of it in water has no strong, clear peak between 0.5 and 5 eV, but rises to 38 μm² per μm³ by 5 eV. The sphere's plasmon needs ε₁ near −3.5 and a small ε₂.", "From 0.84 eV to 3.03 eV, ε₁ is negative for one polarisation and positive for another, and that is the widest of several such stretches. But to count as hyperbolic it has to be larger in size than ε₂ in both, and no such range is 0.05 eV wide. Within that stretch it comes nearest at 1.48 eV, where ε is 11 + 18i across c and −21 + 27i along c."]}, "run_times": {"this_property": ["r²SCAN single point with independent-particle optics (17 atoms, 300 k-points, 268 bands, k·p interpolation between the k-points): 8.3 min on 4 vCPUs (Intel Xeon)."]}}